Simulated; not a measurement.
{"formula": "Y3Rh8In", "space_group": "R3m", "property": "orbital make-up of the electronic states", "method": {"name": "r²SCAN, with Löwdin's projections of the states", "program": "our DFT code", "known_error": "In our tests on 61 crystals, our DFT code and VASP agreed within 0.05 eV on a centre and 1 point on a share nine times in ten, but another choice of orbitals often changes a share by 10 to 60% of itself, and typically moves a centre by 0.1 eV, or by 0.3 for an early metal's d and 0.7 for a metal's p."}, "notes": ["Our DFT code projects the states on free atoms' orbitals, made orthogonal by Löwdin's method, and our own script averages over energy, so counts and shares are approximate.", "A shell's centre is the mean energy of the middle 80% of its filled states, over all its element's atoms, and its marks are the means around their 10% and 90% points. Its count includes its share of the bonds, so a formally empty shell has one too.", "Energies are from the Fermi level, and states are counted down to −12 eV, or −17 for Y 4d, In 5s and In 5p. A shell may have gaps between its marks, so its centre is a mean and needn't be a level. Weight in a distant band can pull a mark far out, and the centre too.", "Densities of states are of both spins, and are converged to about 5%, except beside narrow peaks and in dips. Those at the Fermi level are averaged over about 0.1 eV, so beside a steep edge they take in its tail.", "The rest of the states lies in shells that aren't named, such as most elements' outer s, or in no orbital, as between the atoms. Most metals' empty p shells aren't projected on, so their neighbours' counts and shares take in part of that weight.", "The d shell of Y is wide enough to take in part of the neighbours' states, so its weight in the filled states and at the Fermi level can be too high.", "These states are calculated without spin–orbit coupling, which would split In 5p."], "structure": {"cell": {"a": 5.272, "c": 25.86}, "sites": [["Y", "3a", 0, 0, 0], ["Y", "3a", 0, 0, 0.1277], ["Y", "3a", 0, 0, 0.5075], ["Rh", "3a", 0, 0, 0.3154], ["Rh", "3a", 0, 0, 0.8155], ["Rh", "9b", 0.1672, 0.8328, 0.3986], ["Rh", "9b", 0.167, 0.833, 0.8996], ["In", "3a", 0, 0, 0.63]], "relaxed_in": "r²SCAN", "starting_structure": "a calculated one from the Alexandria database"}, "values": {"filled_shells": {"Y 4d": {"electrons_per_atom": 2.0, "centre_eV": -2.52, "lower_mark_eV": -4.6, "upper_mark_eV": -0.6}, "Rh 4d": {"electrons_per_atom": 8.3, "centre_eV": -2.52, "lower_mark_eV": -4.4, "upper_mark_eV": -0.6}, "In 5s": {"electrons_per_atom": 1.1, "centre_eV": -6.28, "lower_mark_eV": -7.4, "upper_mark_eV": -1.5}, "In 5p": {"electrons_per_atom": 2.0, "centre_eV": -3.4, "lower_mark_eV": -4.9, "upper_mark_eV": -1.4}}, "states_at_the_fermi_level_per_eV_per_atom": 0.87, "mean_states_per_eV_per_atom_in_ranges_from_the_fermi_level": {"−1.5 to 0 eV": 1.26, "−0.3 to 0 eV": 0.98, "0 to 0.3 eV": 0.73, "0 to 1.5 eV": 0.6}, "shares_at_the_fermi_level_percent": {"Rh 4d": 70, "Y 4d": 16, "In 5s": 4, "In 5p": 2, "the rest": 7}, "states_at_the_fermi_level_per_eV_per_atom_of_its_element": {"Y 4d": 0.57, "Rh 4d": 0.92, "In 5s": 0.4, "In 5p": 0.25}}, "ground_state": {"method": "r²SCAN", "program": "our DFT code", "energy_above_hull_meV_per_atom": 30, "magnetic_order": "none"}, "notes_on_the_results": {"notes": ["Within 1.5 eV of the Fermi level the density of states, per eV and atom and averaged over about 0.1 eV, is highest (2.03) at −0.85 eV. Within 1.5 eV of the Fermi level it is lowest (0.39) at +1.30 eV."]}, "run_times": {"this_property": ["Our DFT code, r²SCAN single point with density of states (12 atoms, 8×8×8 k-mesh, 15×15×15 k-mesh for the density of states): 84 s on 16 vCPUs (AMD EPYC)."]}}